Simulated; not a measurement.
{"formula": "ScCoPdGa", "space_group": "F-43m", "property": "orbital make-up of the electronic states", "method": {"name": "r²SCAN, with Löwdin's projections of the states", "program": "our DFT code", "known_error": "In our tests on 61 crystals, our DFT code and VASP agreed within 0.05 eV on a centre and 1 point on a share nine times in ten, but another choice of orbitals often changes a share by 10 to 60% of itself, and typically moves a centre by 0.1 eV, or by 0.3 for an early metal's d and 0.7 for a metal's p."}, "notes": ["Our DFT code projects the states on free atoms' orbitals, made orthogonal by Löwdin's method, and our own script averages over energy, so counts and shares are approximate.", "A shell's centre is the mean energy of the middle 80% of its filled states, over all its element's atoms, and its marks are the means around their 10% and 90% points. Its count includes its share of the bonds, so a formally empty shell has one too.", "Energies are from the Fermi level, and states are counted down to −12 eV, or −17 for Sc 3d, Ga 4s and Ga 4p. A shell may have gaps between its marks, so its centre is a mean and needn't be a level. Weight in a distant band can pull a mark far out, and the centre too.", "Densities of states are of both spins, and are converged to about 5%, except beside narrow peaks and in dips. Those at the Fermi level are averaged over about 0.1 eV, so beside a steep edge they take in its tail.", "The rest of the states lies in shells that aren't named, such as most elements' outer s, or in no orbital, as between the atoms. Most metals' empty p shells aren't projected on, so their neighbours' counts and shares take in part of that weight.", "The d shell of Sc is wide enough to take in part of the neighbours' states, so its weight in the filled states and at the Fermi level can be too high.", "The remaining notes are on the crystal's structure and ground state.", "r²SCAN puts the magnetic metals Cr, Fe and Co too low in energy beside many of their compounds, so one that has been made can seem unstable, most of all where that element is among its competing phases.", "r²SCAN can give a metal moments that are too large, or that the real one lacks, and can choose the wrong order."], "structure": {"cell": {"a": 6.195}, "sites": [["Sc", "4a", 0, 0, 0], ["Co", "4c", 0.25, 0.25, 0.25], ["Pd", "4d", 0.75, 0.75, 0.75], ["Ga", "4b", 0.5, 0.5, 0.5]], "relaxed_in": "r²SCAN", "starting_structure": "a calculated one from the Open Quantum Materials Database"}, "values": {"filled_shells": {"Sc 3d": {"electrons_per_atom": 1.9, "centre_eV": -2.42, "lower_mark_eV": -5.7, "upper_mark_eV": -0.5}, "Co 3d": {"electrons_per_atom": 7.8, "centre_eV": -2.06, "lower_mark_eV": -3.7, "upper_mark_eV": -1.0}, "Pd 4d": {"electrons_per_atom": 9.2, "centre_eV": -3.87, "lower_mark_eV": -5.0, "upper_mark_eV": -2.3}, "Ga 4s": {"electrons_per_atom": 1.2, "centre_eV": -7.05, "lower_mark_eV": -8.5, "upper_mark_eV": -2.2}, "Ga 4p": {"electrons_per_atom": 2.7, "centre_eV": -3.06, "lower_mark_eV": -5.4, "upper_mark_eV": -0.7}}, "states_at_the_fermi_level_per_eV_per_atom": 0.3, "mean_states_per_eV_per_atom_in_ranges_from_the_fermi_level": {"−1.5 to 0 eV": 0.78, "−0.3 to 0 eV": 0.3, "0 to 0.3 eV": 0.34, "0 to 1.5 eV": 0.46}, "shares_at_the_fermi_level_percent": {"Sc 3d": 35, "Ga 4p": 21, "Co 3d": 20, "Pd 4d": 11, "Ga 4s": 2, "the rest": 11}, "states_at_the_fermi_level_per_eV_per_atom_of_its_element": {"Sc 3d": 0.43, "Co 3d": 0.24, "Pd 4d": 0.13, "Ga 4s": 0.025, "Ga 4p": 0.26}}, "ground_state": {"method": "r²SCAN", "program": "our DFT code", "energy_above_hull_meV_per_atom": 44, "magnetic_order": "antiferromagnetic"}, "notes_on_the_results": {"notes": ["Within 1.5 eV of the Fermi level the density of states, per eV and atom and averaged over about 0.1 eV, is highest (1.67) at the lower end of that range. Within 1.5 eV of the Fermi level it is lowest (0.30) at −0.10 eV."]}, "run_times": {"this_property": ["Our DFT code, r²SCAN single point with density of states (8 atoms, 384 k-points, 2,475-point k-mesh for the density of states, spin-polarised): 28 s on 16 vCPUs (AMD EPYC)."]}}